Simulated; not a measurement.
{"formula": "La3Ge4", "space_group": "Cmcm", "property": "electric field gradients and quadrupole couplings", "method": {"name": "r²SCAN", "program": "dft", "known_error": "In our tests on 74 crystals, 83 quadrupole couplings of various elements lay typically 10% from the measured ones, and within 25% four times in five, though small ones can be far off."}, "notes": ["The gradients are for atoms at rest. Vzz is the tensor's principal value of largest size. A coupling is the size of eQVzz/h, for the isotope's tabulated quadrupole moment Q (Stone, IAEA, INDC(NDS)-0833, 2021). A site's number counts its element's sites in the structure's order."], "caution": "Some of these results are doubtful; see the notes after them.", "values": {"sites": {"La1": {"Vzz_1e21_V_per_m2": 3.61, "asymmetry": 0.6, "Vzz_axis": "along c", "isotope": "139La", "quadrupole_coupling_size_MHz": 18.0, "highest_NQR_line_MHz": 3.71}, "La2": {"Vzz_1e21_V_per_m2": 5.29, "asymmetry": 0.47, "Vzz_axis": "at 60° to its shortest bond (to Ge)", "isotope": "139La", "quadrupole_coupling_size_MHz": 26.3, "highest_NQR_line_MHz": 5.51}, "Ge1": {"Vzz_1e21_V_per_m2": -21.6, "asymmetry": 0.61, "isotope": "73Ge", "quadrupole_coupling_size_MHz": 102, "highest_NQR_line_MHz": 16.6}, "Ge2": {"Vzz_1e21_V_per_m2": -7.12, "asymmetry": 0.9, "isotope": "73Ge", "quadrupole_coupling_size_MHz": 33.7, "highest_NQR_line_MHz": 5.24}, "Ge3": {"Vzz_1e21_V_per_m2": -13.5, "asymmetry": 0.82, "isotope": "73Ge", "quadrupole_coupling_size_MHz": 64.0, "highest_NQR_line_MHz": 10.1}}}, "structure": {"cell": {"a": 4.377, "b": 11.198, "c": 14.78}, "sites": [["La", "4c", 0, 0.0337, 0.25], ["La", "8f", 0, 0.325, 0.0957], ["Ge", "4a", 0, 0, 0], ["Ge", "4c", 0, 0.7542, 0.25], ["Ge", "8f", 0, 0.3867, 0.61]], "relaxed_in": "r²SCAN", "starting_structure": "a calculated one from the Open Quantum Materials Database"}, "ground_state": {"method": "r²SCAN", "program": "dft", "energy_above_hull_meV_per_atom": 29, "magnetic_order": "none"}, "notes_on_the_results": {"notes": ["At Ge1, Ge2 and Ge3, a coarser mesh of k-points may change the gradient by up to a quarter, or by 0.04 × 10²¹ V/m² where it is small.", "Where the asymmetry is near 1, Vzz's sign and axis say little."]}, "run_times": {"this_property": ["r²SCAN single point with electric field gradients, 2 runs (14 atoms): 16 s (288 k-points) and 20 s (480 k-points) on 16 vCPUs (AMD EPYC)."]}}